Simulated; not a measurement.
{"formula": "TiPdSb", "space_group": "Pnma", "property": "plasma frequency and Fermi velocity", "method": {"name": "r²SCAN", "program": "The DFT code and BoltzTraP2 26.3.1", "known_error": "In our tests on 28 metals, its plasma frequencies missed the measured ones by 13% in the median and were mostly too high, most of all in the magnets Fe and FeSn, at 1.7 and 2.6 times the measured."}, "notes": ["BoltzTraP2 interpolated the bands from 2835 irreducible k-points. The sums over the Fermi surface are at 300 K, without spin–orbit coupling. The plasma frequency is Drude's, unscreened. All electrons are taken to have one mean free path λ, which isn't calculated. Correlations that make electrons heavier are left out.", "These are the figures of the magnetic order that is given, and can change much with that order.", "The remaining notes are on the crystal's structure and ground state.", "r²SCAN can give a metal moments that are too large, or that the real one lacks, and can choose the wrong order."], "values": {"plasma_frequency_eV": 1.29, "rms_fermi_velocity_1e5_m_per_s": 1.79, "resistivity_times_mean_free_path_1e-16_ohm_m2": 56.8, "lowest_plasma_frequency_eV": 1.02, "highest_plasma_frequency_eV": 1.52, "resistivity_times_mean_free_path_along_best_axis_1e-16_ohm_m2": 43.0, "resistivity_times_mean_free_path_along_worst_axis_1e-16_ohm_m2": 82.4, "spin_polarisation_of_current_percent": 80}, "structure": {"cell": {"a": 6.632, "b": 4.216, "c": 7.883}, "sites": [["Ti", "4c", 0.0351, 0.25, 0.1943], ["Pd", "4c", 0.1377, 0.25, 0.5597], ["Sb", "4c", 0.2357, 0.25, 0.8823]], "relaxed_in": "r²SCAN", "starting_structure": "a calculated one from the Alexandria database"}, "ground_state": {"method": "r²SCAN", "program": "dft", "energy_above_hull_meV_per_atom": 74, "magnetic_order": "ferromagnetic"}, "notes_on_the_results": {"notes": ["The plasma frequency is 1.52 eV along b, 1.29 along a and 1.02 along c, with a root mean square of 1.29.", "The resistivity times λ is 43.0 × 10⁻¹⁶ Ω m² along b, 57.4 along a and 82.4 along c, with a harmonic mean of 56.8.", "The mean plasma frequency is 1.23 eV for the majority spin and 0.41 eV for the minority spin, which add in squares. In these sums the two spins have 0.35 and 0.02 states per eV and atom, with root-mean-square velocities of 1.74 and 2.43 × 10⁵ m/s. With one relaxation time, the current's spin polarisation is 80%, in favour of the majority spin."]}, "run_times": {"this_property": ["r²SCAN single point with band energies, 15 runs (12 atoms, 512 k-points, spin-polarised): from 48 s (bands at 472 k-points) to 2.3 min (bands at 320 k-points) on 16 vCPUs, summing to 20 min.", "BoltzTraP2, band interpolation and Boltzmann transport, 5 runs (12 atoms, 12 bands): from 3 s (168 irreducible k-points) to 42 s (2,835 irreducible k-points) on 4 vCPUs (Intel Xeon), summing to 61 s.", "Together these used 5.5 vCPU-hours."]}}